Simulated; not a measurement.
{"formula": "HfAs2", "space_group": "I4/mcm", "property": "electric field gradients and quadrupole couplings", "method": {"name": "r²SCAN", "program": "dft", "known_error": "In our tests on 74 crystals, 83 quadrupole couplings of various elements lay typically 10% from the measured ones, and within 25% four times in five, though small ones can be far off."}, "notes": ["The gradients are for atoms at rest. Vzz is the tensor's principal value of largest size. A coupling is the size of eQVzz/h, for the isotope's tabulated quadrupole moment Q (Stone, IAEA, INDC(NDS)-0833, 2021).", "Spin–orbit coupling is left out, which can move the gradients at and beside Hf. In our tests it moved some heavy elements' by next to nothing, and Bi's in Bi₂Se₃ by over half."], "caution": "Some of these results are doubtful; see the notes after them.", "values": {"sites": {"Hf": {"Vzz_1e21_V_per_m2": -4.84, "asymmetry": 0.0, "isotope": "177Hf", "quadrupole_coupling_size_MHz": 395, "highest_NQR_line_MHz": 84.6}, "As": {"Vzz_1e21_V_per_m2": 17.1, "asymmetry": 0.51, "Vzz_axis": "at right angles to c (towards a neighbouring As)", "isotope": "75As", "quadrupole_coupling_size_MHz": 128, "highest_NQR_line_MHz": 66.9}}}, "structure": {"cell": {"a": 5.897, "c": 6.683}, "sites": [["Hf", "4a", 0, 0, 0.25], ["As", "8h", 0.1441, 0.6441, 0]], "relaxed_in": "r²SCAN", "starting_structure": "a calculated one from the Open Quantum Materials Database"}, "ground_state": {"method": "r²SCAN", "program": "dft", "energy_above_hull_meV_per_atom": 28, "magnetic_order": "none"}, "notes_on_the_results": {"notes": ["By Löwdin's projections, As's p orbital along the axis of Vzz holds 1.00 electrons, and the two across it 1.31 each on average. These counts move charge from anions to cations, so they compare only between sites with like neighbours, and to about 0.03 electron. In our tests such counts followed large changes of a gradient, but not always those of about 10%.", "At Hf, a coarser mesh of k-points may change the gradient by up to a quarter, or by 0.04 × 10²¹ V/m² where it is small.", "The remaining notes are on the crystal's structure and ground state.", "The crystal lies 28 meV per atom above another structure of this formula, one from the Materials Project in space group Pnma."]}, "run_times": {"this_property": ["r²SCAN single point with electric field gradients (6 atoms, 15×15×15 k-mesh): 14 s on 16 vCPUs (Intel Xeon).", "r²SCAN single point with electric field gradients (6 atoms, 12×12×12 k-mesh): 29 s on 4 vCPUs (Intel Xeon).", "r²SCAN single point (6 atoms, 9×9×9 k-mesh): 19 s on 4 vCPUs (Intel Xeon).", "Together these used 6.9 vCPU-minutes."]}}